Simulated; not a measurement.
{"formula": "Al2SbAs", "space_group": "P-4m2", "property": "a dopant's or impurity's charge states, levels and formation energy", "of": {"defect": "P on As's site"}, "series": ["Guests on As's site in Al2SbAs (P-4m2)", "P on As's site in different crystals"], "results": {"r²SCAN+rVV10": {"method": {"name": "r²SCAN+rVV10 supercell at one k-point, searched from several starting structures in PBEsol, corrected for its size, and set against HSE06's band edges, with the energies of the states that are stable or nearly so from a larger supercell of 96 atoms at four k-points", "program": "VASP 6.6.1 for the supercells and the alignment of the band edges, and our DFT code for the host's permittivities, gap in HSE06 and competing phases, with our own scripts for the search, the relaxations and the size correction", "known_error": "As it's run here, against 16 measured levels of s and p elements on a site (12 in Si or Ge), this method was 0.09 eV off on average, or 7% of the gap (34% at worst), where guessing mid-gap is 31% off. That passed our mark. It gave no value for 2 more. The tests of the method as it's run here weren't blind: the calculation, and our rules for which values count, were refined after results on those cases had been seen, though nothing was fitted to them. Formation energies were checked only for 8 interstitial 3d metals in Si, and were 0.43 eV (16%) from measured ones on average, and mostly too low.", "formation_energies": "They are VASP's, all shifted by under 0.01 eV, which is our DFT code's difference from it on single points at a charge of 0, each with its own elements. That is because VASP's PAW files here are lighter."}, "values": {"host_band_gap_in_HSE06_eV": 1.33, "stable_charges": [0], "transition_levels": [], "formation_energy_with_fermi_level_at_valence_band_top_eV": {"0": 0.16}, "formation_energy_with_fermi_level_in_mid_gap_eV": 0.16, "growth_for_these_energies": {"favours_the_defect": "most", "chemical_potentials_from_elements_at_0_K_eV": {"P": -0.98, "As": -0.74}, "in_equilibrium_with": ["the phases into which the crystal would decompose, in its place", "solid AlAs from the Materials Project", "solid AlP from the Materials Project"]}}, "bader_charges": {"method": "Bader's partition of r²SCAN+rVV10's density in our DFT code, on VASP's structures and spins, in units of e. They are usually much smaller than formal charges.", "by_the_cell's_charge": {"0": {"guest": -2.17, "atom_that_it_replaces": -2.06, "nearest_neighbours": [{"element": "Al", "count": 4, "mean_charge": 2.01, "in_the_perfect_crystal": 1.99}]}}}, "second_code": {"method": "Our DFT code repeated the stable states in r²SCAN+rVV10 as single points on VASP's structures and spins, with its own PAW files and its own energies of the elements. It then searched each for a lower electronic state, with the spin free and the atoms held. The structures, the band edges, any change in a larger supercell and any hydrogen-like estimate are taken from the first calculation, so those aren't checked.", "formation_energy_from_the_elements_in_mid_gap": {"VASP_eV": -0.08, "dft_eV": -0.08}, "search_by_charge": {"0": "It found no state more than 0.05 eV lower."}}}, "HSE06": {"method": {"name": "HSE06 supercell at one k-point, with the atoms relaxed from where r²SCAN+rVV10 left them after a search in PBEsol, and corrected for its size, with r²SCAN+rVV10's changes of energy in a larger supercell of 96 atoms at four k-points", "program": "Our DFT code, after the semilocal runs in VASP 6.6.1, with our own scripts for the search, the relaxations and the size correction", "known_error": "As it's run here, against 18 measured levels of s and p elements on a site (13 in Si or Ge), this method was 0.08 eV off on average, or 9% of the gap (36% at worst), and mostly too high, where guessing mid-gap is 32% off. That passed our mark. The tests of the method as it's run here weren't blind: the calculation, and our rules for which values count, were refined after results on those cases had been seen, though nothing was fitted to them."}, "values": {"host_band_gap_eV": 1.34, "stable_charges": [0], "transition_levels": []}}, "DD-RSH-CAM": {"method": {"name": "DD-RSH-CAM supercell at one k-point, with the atoms relaxed from where r²SCAN+rVV10 left them after a search in PBEsol, and corrected for its size, with r²SCAN+rVV10's changes of energy in a larger supercell of 96 atoms at four k-points", "program": "Our DFT code, after the semilocal runs in VASP 6.6.1, with our own scripts for the search, the relaxations and the size correction", "known_error": "As it's run here, against 16 measured levels of s and p elements on a site (13 in Si or Ge), this method was 0.10 eV off on average, or 10% of the gap (42% at worst), and mostly too high, where guessing mid-gap is 31% off. That passed our mark. It gave no value for 2 more. The tests of the method as it's run here weren't blind: the calculation, and our rules for which values count, were refined after results on those cases had been seen, though nothing was fitted to them."}, "values": {"host_band_gap_eV": 1.42, "stable_charges": [0], "transition_levels": []}}}, "agreement": "The functionals r²SCAN+rVV10, HSE06 and DD-RSH-CAM agree that this defect stays neutral, with no donor or acceptor level. These results aren't independent: the hybrids start from r²SCAN+rVV10's structures and spins, or from each other's, and try no other charge, and r²SCAN+rVV10 takes HSE06's band edges.", "formation_energy_from_the_elements_in_mid_gap": {"about": "The guest comes from its element at 0 K, and any atom that it replaces returns to its own, so no compound limits their chemical potentials. The Fermi level is in the middle of HSE06's gap, and each method has its own lowest charge there. The elements have r²SCAN's structures and magnetic orders in each method, but for weak moments and moves worth under 0.05 eV, and any change that r²SCAN found in a larger supercell is added in each. Unless it's noted otherwise, the r²SCAN and rev-vdW-DF2 values are VASP's, shifted by our DFT code's difference from it on single points in r²SCAN. The HSE06 value comes from the same code and supercells as its levels, with no dispersion forces. The rev-vdW-DF2 value comes from single points in VASP on r²SCAN's structures and spins, at each charge within 0.5 eV of the lowest in r²SCAN. HSE06's and rev-vdW-DF2's formation energies haven't been checked against measurements.", "r²SCAN+rVV10": {"program": "VASP, shifted towards our DFT code", "charge": 0, "energy_eV": -0.08}, "HSE06": {"program": "our DFT code", "charge": 0, "energy_eV": -0.09, "by_charge_with_fermi_level_at_valence_band_top_eV": {"0": -0.09}}, "rev-vdW-DF2": {"program": "VASP, shifted towards our DFT code", "charge": 0, "energy_eV": -0.17}, "agreement": {"on_the_sign": "too near zero to tell", "spread_eV": 0.09, "spread_as_percent_of_the_mean_size": 79}}, "explaining_quantities": {"about": "These are for the first supercell, and the charges that came out stable, except those whose energy is only an estimate. Each functional relaxes from the last one's structure, and stops once it's predicted to gain under 8 meV more (16 in r²SCAN, after its first step), so distances may be a few hundredths of an Å off its own minimum, or still the last one's. One k-point can split bonds that should be equal, by as much as 6% for a soft centre in a narrow gap, and so a splitting of that size doesn't show a real distortion. A guest's move off its site may be false too. Orbitals are Kohn–Sham ones at the supercell's one k-point, which misses the band edges, and count from that functional's own valence-band top with no correction for the cell's charge, so they aren't transition levels. The nearest atoms needn't all be bonded.", "host_band_edges_on_r²SCAN+rVV10's_structure_with_the_mean_potentials_aligned": {"r²SCAN+rVV10": {"valence_band_top_eV": 0.0, "conduction_band_bottom_eV": 1.02}, "HSE06": {"valence_band_top_eV": -0.25, "conduction_band_bottom_eV": 1.08}}, "host_static_permittivity_in_r²SCAN_principal_values": [11.1, 11.1, 11.2], "r²SCAN+rVV10": {"moments_and_shares": "within VASP's atomic spheres", "nearest_atoms_of_the_replaced_atom_Å": {"Al": [2.49, 2.49, 2.49, 2.5]}, "by_charge": {"0": {"no_atom_moved_in_this_functional": true, "nearest_atoms_Å": {"Al": [2.42, 2.42, 2.42, 2.43]}, "guest_off_its_site_Å": 0.0, "largest_move_of_a_host_atom_Å": 0.07, "the_cell's_moment_μB": 0, "highest_filled_orbital": {"eV": -0.3, "percent_on_the_guest": 1}, "lowest_empty_orbital": {"eV": 1.46, "percent_on_the_guest": 3}}}}, "HSE06": {"moments_and_shares": "Hirshfeld's and Voronoi's, in our DFT code", "nearest_atoms_of_the_replaced_atom_Å": {"Al": [2.5, 2.5, 2.5, 2.5]}, "by_charge": {"0": {"no_atom_moved_in_this_functional": true, "nearest_atoms_Å": {"Al": [2.43, 2.43, 2.43, 2.43]}, "guest_off_its_site_Å": 0.0, "largest_move_of_a_host_atom_Å": 0.07, "the_cell's_moment_μB": 0, "highest_filled_orbital": {"eV": -0.36, "percent_on_the_guest": 1}, "lowest_empty_orbital": {"eV": 1.82, "percent_on_the_guest": 2}}}}, "DD-RSH-CAM": {"moments_and_shares": "Hirshfeld's and Voronoi's, in our DFT code", "nearest_atoms_of_the_replaced_atom_Å": {"Al": [2.5, 2.5, 2.5, 2.5]}, "by_charge": {"0": {"no_atom_moved_in_this_functional": true, "nearest_atoms_Å": {"Al": [2.42, 2.43, 2.43, 2.43]}, "guest_off_its_site_Å": 0.0, "largest_move_of_a_host_atom_Å": 0.07, "the_cell's_moment_μB": 0, "highest_filled_orbital": {"eV": -0.35, "percent_on_the_guest": 1}, "lowest_empty_orbital": {"eV": 1.88, "percent_on_the_guest": 2}}}}}, "structure": {"host": {"relaxed_in": "r²SCAN+rVV10", "relaxed_by": "our DFT code", "cell": {"a": 4.179, "c": 5.918}, "sites": [["Al", "2g", 0, 0.5, 0.2691], ["Sb", "1a", 0, 0, 0], ["As", "1c", 0.5, 0.5, 0.5]], "starting_structure": "an ordered model of a disordered alloy, made by putting other elements into a structure from the Materials Project or the Crystallography Open Database and relaxing it with the learned potential PET-OMat"}, "defect_in_r²SCAN+rVV10": {"supercell_vectors_Å": [[-4.179, -8.358, -5.918], [4.179, -8.358, 5.918], [-8.358, 4.179, 5.918]], "the_16_nearest_atoms_from_the_guest_by_charge_Å": {"0": [["Al", 2.02, 0.0, -1.33], ["Al", 0.0, 2.03, 1.32], ["Al", 0.0, -2.03, 1.32], ["Al", -2.03, 0.0, -1.32], ["As", 4.16, 0.0, -0.01], ["As", -4.16, 0.01, 0.01], ["Sb", -2.08, -2.08, -2.94], ["Sb", 2.08, -2.08, -2.94], ["Sb", -2.08, 2.08, -2.94], ["Sb", -2.08, -2.08, 2.94], ["As", -0.01, -4.16, 0.0], ["As", 0.0, 4.16, 0.0], ["Sb", 2.08, -2.08, 2.95], ["Sb", 2.08, 2.08, 2.95], ["Sb", -2.08, 2.08, 2.95], ["Sb", 2.08, 2.08, -2.95]]}}}, "notes": {"on all the methods": ["Charges from +2 to −2 were calculated, in a supercell of 48 atoms whose images lie 11.1 Å apart. There, at one mean-value k-point, away from Γ, VASP relaxed 22 defect structures with PBEsol, and then, with r²SCAN+rVV10, the best at each charge that the defect held. A relaxation stops, often at its first step in the second functional, once it is predicted to gain under 4 meV more in the first or 8 meV in the second (16 after its first step), and that gain is counted. One that runs out of steps may have up to 50 meV left. The size correction (after Kumagai and Oba) uses a static permittivity of 11.1 to 11.2 by axis. Of the structures in PBEsol, 4 began from random distortions, at a charge of 0. Where PBEsol left other forms near the best there, the lowest few were relaxed in r²SCAN+rVV10 too. That stage found no clearly lower state that is counted.", "An electron that might trap itself beside it wasn't sought.", "Only the nearest neighbours are listed, so longer bonds may be left out.", "Every value leaves out spin–orbit coupling, which in r²SCAN+rVV10 narrows the host's gap by 0.17 eV (17%).", "The host was relaxed with its symmetry kept. On a coarser k-mesh that both codes took, VASP's gap with the supercell's PAW files differs from our DFT code's in HSE06 by +0.025 eV (+1.9%), and in DD-RSH-CAM by +0.101 eV (+7.2%). The conduction-band bottom is set by our DFT code's gap, so depths below it from VASP's cells would change by as much against VASP's own.", "DD-RSH-CAM's share of exact exchange comes from the electronic permittivity in r²SCAN, and wasn't made self-consistent. Fitted to the screening in the random-phase approximation on r²SCAN's bands, its inverse range is 1.17 Å⁻¹.", "The search can still miss a lower structure. In 91 settled defects of a random sample, twelve further random starting structures at each charge that they held lowered the least energy at some Fermi level by over 0.1 eV in 11, in r²SCAN's first supercell. The median of those falls was 0.4 eV (17% of the gap), and the largest 1.9 eV. Counting unstable charges too, 27 of 424 states fell by over 0.1 eV. This record's values include no such further random structures.", "To scale any error here, 0.1 eV is 7.5% of this crystal's gap in HSE06. The tests and other runs of ours that the methods' notes cite mostly used earlier builds of the programs."], "on r²SCAN+rVV10": ["Aligned by the mean electrostatic potential, HSE06's valence-band top lies 0.25 eV below r²SCAN+rVV10's, and its conduction-band bottom 0.06 eV above r²SCAN+rVV10's, whose gap is 1.02 eV with the supercell's settings. Unless it is said below, a deep level stays put while those edges move, so its depth changes by that edge's shift.", "With r²SCAN+rVV10, VASP also relaxed the states that are stable or nearly so in a larger supercell, of 96 atoms whose images lie 14.5 Å apart, and corrected them likewise. That changed their energies by 0.00 eV at 0. In that cell they and the perfect crystal were last relaxed with four k-points in place of one, which by itself changed their energies by up to 0.01 eV. The results include those changes, while the structures are the first cell's. Any other charge takes the change of the nearest one that was repeated. Counting from the valence-band top, the first cell alone gave no level in the gap.", "The defect is neutral at every Fermi level, with no level in the gap.", "At a charge of 0, it has 4 Al at 2.42 Å, where As had 4 Al at 2.50 Å.", "These energies put the crystal 37 meV per atom above its competing phases of other formulas, so it is taken as level with them, which narrows the chemical potentials' range or fixes them.", "With the Fermi level at the valence-band top, the formation energy is 2.61 eV at a charge of +2. By these runs that charge is never stable, and in a larger cell the defect may not keep it.", "The chemical potentials rest on energies at 0 K in r²SCAN+rVV10, by our DFT code, of the elements, the host and any competing phases, each relaxed within its symmetry and searched for lower magnetic states in small cells. Those phases were picked from lists of known and predicted crystals by earlier calculations and learned potentials' estimates, so one may have been missed. Unmeasured cells that seem to be only the host with a little of the guest weren't counted.", "The formation energy depends only on the difference between the two chemical potentials, and other pairs may give the same."], "on HSE06": ["Our DFT code then relaxed the perfect cell and two of the defect's structures in HSE06, on the same lattice but without dispersion forces. The perfect cell's atoms moved by up to 0.01 Å, which gained 0.01 eV, and the defect's structures were given the same moves beforehand. The valence-band top and the gap of 1.34 eV are HSE06's by our DFT code for the crystal's own cell, whose atoms were relaxed likewise, but on a k-mesh and with its symmetry kept. That widened the gap by 0.01 eV.", "At each structure's end our DFT code searched for a lower electronic state, with the net spin free. The atoms were held in that search, so it can miss a state that is lower only once they have moved. For the states that count it found none more than 0.03 eV lower.", "With r²SCAN+rVV10, VASP also relaxed the states that are stable or nearly so in a larger supercell, of 96 atoms whose images lie 14.5 Å apart, and corrected them likewise. That changed their energies by 0.00 eV at 0. In that cell they and the perfect crystal were last relaxed with four k-points in place of one, which by itself changed their energies by up to 0.01 eV. HSE06 wasn't run in that cell, and its energies at those charges are given the same changes. Any other charge takes the change of the nearest one that was repeated.", "The defect is neutral at every Fermi level, with no level found in the gap. No positive state was found to be stable in the gap. No negative state was found to be stable in the gap.", "Counting from the valence-band top, the study from r²SCAN+rVV10's energies, in HSE06's gap of 1.33 eV on r²SCAN's structure, has no level in the gap.", "At a charge of 0, it has 4 Al at 2.43 Å, where As had 4 Al at 2.50 Å.", "The defect's own relaxation in HSE06 gained 0.02 eV at +2 and 0.00 eV at 0."], "on DD-RSH-CAM": ["Our DFT code then relaxed the perfect cell and two of the defect's structures in DD-RSH-CAM, on the same lattice but without dispersion forces. The perfect cell's atoms moved by up to 0.01 Å, which gained 0.00 eV, and the defect's structures were given the same moves beforehand. The valence-band top and the gap of 1.42 eV are DD-RSH-CAM's by our DFT code for the crystal's own cell, whose atoms were relaxed likewise, but on a k-mesh and with its symmetry kept. That widened the gap by 0.01 eV. DD-RSH-CAM's share of exact exchange falls from 100% at short range to 11% at long range, which is the inverse of the crystal's electronic permittivity, and is half way between at 0.4 Å.", "At each structure's end our DFT code searched for a lower electronic state, with the net spin free. The atoms were held in that search, so it can miss a state that is lower only once they have moved. For the states that count it found none more than 0.03 eV lower.", "With r²SCAN+rVV10, VASP also relaxed the states that are stable or nearly so in a larger supercell, of 96 atoms whose images lie 14.5 Å apart, and corrected them likewise. That changed their energies by 0.00 eV at 0. In that cell they and the perfect crystal were last relaxed with four k-points in place of one, which by itself changed their energies by up to 0.01 eV. DD-RSH-CAM wasn't run in that cell, and its energies at those charges are given the same changes. Any other charge takes the change of the nearest one that was repeated.", "The defect is neutral at every Fermi level, with no level found in the gap. No positive state was found to be stable in the gap. No negative state was found to be stable in the gap.", "Counting from the valence-band top, the study from r²SCAN+rVV10's energies, in HSE06's gap of 1.3 eV, has no level in the gap.", "At a charge of 0, it has 4 Al at 2.43 Å, where As had 4 Al at 2.50 Å.", "The defect's own relaxation in DD-RSH-CAM gained 0.01 eV at +2 and 0.00 eV at 0."]}, "run_times": ["HSE06 single point, with a search for lower states, in our DFT code (48 atoms): 80 s on 8 vCPUs (AMD EPYC).", "HSE06 relaxation, with a search for lower states, in our DFT code, 3 runs (48 atoms): 55 to 296 s each on 8 vCPUs (AMD EPYC, Intel Xeon).", "HSE06 band edges of the host in our DFT code (4 atoms): 5 s on 16 vCPUs (AMD EPYC).", "HSE06 relaxation of the host's own cell in our DFT code (4 atoms): 9 s on 8 vCPUs (AMD EPYC).", "HSE06 band edges of the host in our DFT code (4 atoms): 7 s on 8 vCPUs (AMD EPYC).", "DD-RSH-CAM single point, with a search for lower states, in our DFT code (48 atoms): 116 s on 8 vCPUs (AMD EPYC).", "DD-RSH-CAM relaxation, with a search for lower states, in our DFT code, 3 runs (48 atoms): 111 to 448 s each on 8 vCPUs (AMD EPYC, Intel Xeon).", "DD-RSH-CAM band edges of the host in our DFT code (4 atoms): 6 s on 16 vCPUs (AMD EPYC).", "DD-RSH-CAM relaxation of the host's own cell in our DFT code (4 atoms): 16 s on 8 vCPUs (Intel Xeon).", "DD-RSH-CAM band edges of the host in our DFT code (4 atoms): 11 s on 8 vCPUs (AMD EPYC).", "HSE06 single point of a reference in our DFT code, 2 runs (2 to 4 atoms): 9 to 28 s each on 8 vCPUs (AMD EPYC).", "r²SCAN+rVV10 single point, with a search for lower states, in our DFT code, 2 runs (48 atoms): 30 to 31 s each on 8 vCPUs (AMD EPYC).", "r²SCAN+rVV10 single point of a reference in our DFT code, 2 runs (2 to 4 atoms): 6 to 8 s each on 8 vCPUs (Intel Xeon)."]}